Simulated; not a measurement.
{"series": "Ni(CH2CHCH2)(Cp)* → Ni(cyclo[CCHCHCHCH])(CH2CHCH2)* + H* (Cp is cyclopentadienyl, C5H5) on NiAl(110)", "what_changes": "the layer that covers the face", "about": "These values are gathered from the members' own records, and the series may have further members that aren't given here. A pair of members is compared in the methods that have both. The methods disagree on it if two put it in opposite orders, each by more than any stated margin, and it's otherwise too close to tell if one is within that margin. Signs are counted likewise. A percentage is null where the mean size is within the margin. Agreement between methods doesn't show that they're right.", "quantities": [{"quantity": "the top above the free molecule, in eV", "methods_and_checks": ["Plane-wave PAW DFT. rev-vdW-DF2 made the structures and vibrations, from starts that learned potentials proposed, and r²SCAN+rVV10, optB88-vdW and RPBE are single points on those structures. optB88-vdW is close kin to rev-vdW-DF2, so their agreement shows little. RPBE has no dispersion, so it binds large fragments too weakly, to the slab and to each other. A star marks what is adsorbed. Energies are electronic, with no zero-point energy unless they say so. PET-MAD ran with D3 dispersion. A covered cell keeps its whole layer, and no barrier to getting through that is counted. Against 15 barriers of small molecules on Ru, Rh, Ir and NiAl, derived from measurements (three are those of functionals that match molecular beams, one of them RPBE), the mean absolute error was 0.41 eV (46% of the mean size) in rev-vdW-DF2, 0.50 (55%) in r²SCAN+rVV10, 0.35 (39%) in optB88-vdW and 0.16 (18%) in RPBE. On average rev-vdW-DF2 put the 7 from the gas 0.56 eV (77%) too low, the 5 splittings on the surface 0.29 eV (31%) too low and the 3 recombinations 0.28 eV (22%) too high. In rev-vdW-DF2, 29 differences between them of over 0.2 eV (0.87 on average) were 58% off, and 86% had the right sign. So rev-vdW-DF2 missed our pass mark (0.2 eV and 25%, with differences under 50% off and 85% right in sign). RPBE met it. Trends between faces are barely tested. No measured case had a halogen, a precursor or a large ligand, or was on Mo or a silicide. That check is of clean faces. Among spectators only two values were checked, water's binding among O on Ru and CO's barrier to burning among O on Rh (with 0.44 of a layer, against the measured 0.5), and the mean absolute error was 0.18 eV (20% of the mean size) in rev-vdW-DF2, 0.33 (37%) in r²SCAN+rVV10, 0.18 (21%) in optB88-vdW and 0.27 (30%) in RPBE. These are too few for a pass."], "members": [{"member": "none", "rev-vdW-DF2": 0.19, "r²SCAN+rVV10": 0.02, "optB88-vdW": 0.2, "RPBE": 1.5}, {"member": "Ni(Cp)*, 1 in the cell, or 0.6 a nm² (Cp is cyclopentadienyl, C5H5)", "note": "The reactants are still whole on both sides of this saddle, so it only changes how they're bound. Its own record lists doubts.", "rev-vdW-DF2": 0.04, "r²SCAN+rVV10": 0.03, "optB88-vdW": -0.11, "RPBE": 1.55}, {"member": "CH2CHCH2*, 2 in the cell, or 2.1 a nm²", "rev-vdW-DF2": 0.48, "r²SCAN+rVV10": 0.42, "optB88-vdW": 0.38, "RPBE": 1.86}, {"member": "CH3CH(CH2)CH3*, 2 in the cell, or 2.1 a nm² (CH3CH(CH2)CH3 is isobutyl, C4H9)", "rev-vdW-DF2": 0.3, "r²SCAN+rVV10": 0.06, "optB88-vdW": 0.25, "RPBE": 2.12}, {"member": "(Cp)*, 5 in the cell, or 3.0 a nm² (Cp is cyclopentadienyl, C5H5)", "rev-vdW-DF2": 1.13, "r²SCAN+rVV10": 0.95, "optB88-vdW": 1.05, "RPBE": 2.94}, {"member": "I*, 3 in the cell, or 3.2 a nm²", "note": "Its own record lists doubts.", "rev-vdW-DF2": 0.22, "r²SCAN+rVV10": 0.1, "optB88-vdW": 0.16, "RPBE": 1.75}, {"member": "C2H5*, 4 in the cell, or 4.3 a nm²", "note": "Its own record lists doubts. ", "rev-vdW-DF2": 0.73, "r²SCAN+rVV10": 0.23, "optB88-vdW": 0.87, "RPBE": 3.09}, {"member": "CH3*, 5 in the cell, or 5.3 a nm²", "rev-vdW-DF2": 0.31, "optB88-vdW": 0.22, "RPBE": 1.84}, {"member": "H*, 10 in the cell, or 10.7 a nm²", "rev-vdW-DF2": 0.57, "r²SCAN+rVV10": 0.53, "optB88-vdW": 0.46, "RPBE": 1.75}, {"member": "Al*, 12 in the cell, or 12.8 a nm²", "note": "Its own record lists doubts.", "r²SCAN+rVV10": 0.3, "optB88-vdW": 0.17, "RPBE": 1.57}, {"member": "Ni*, 21 in the cell, or 22.4 a nm²", "note": "On the lowest proposed path DFT couldn't converge this step's saddle, so the barrier is only an estimate, which may be too high or too low. Its own record lists doubts.", "rev-vdW-DF2": -2.15, "r²SCAN+rVV10": -2.49, "optB88-vdW": -2.1, "RPBE": -0.2}]}]}